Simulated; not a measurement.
{"formula": "Sc2Ru5B2Sb", "space_group": "P4/mbm", "property": "optical response and colour of a metal", "method": {"name": "r²SCAN", "program": "dft", "known_error": "In our tests on 21 metals, its reflectance near 633 nm missed the measured one by 4 percentage points in the median, but by 19 to 28 in copper, TiN and AuAl₂, and in an earlier test by 38 in VN."}, "notes": ["The spectrum is that of independent particles, without local fields or spin–orbit coupling. The free electrons' damping isn't calculated, but taken as 0.1 eV. The transitions between bands are smeared by 0.1 eV, and their lifetimes, which would smooth peaks and dips, are left out.", "A reflectance is a flat surface's at normal incidence, and the colour is that of its mirror reflection in daylight. They and ε are means over polarisations. The film is free-standing and has that mean ε, and the sunlight is AM1.5G. The sphere is far smaller than the wavelength, and a value for a range is a mean over photon energy. The dip is the lowest clear local minimum from 390 to 750 nm, and its place is only rough.", "The lowest plasmon is taken as the first energy at which ε₁ rises through zero with an ε₂ under 2, or under 5 if that zero is sharp. The strongest peak of energy loss can lie far higher. Over 8 eV ε₁ often grazes zero, so the plasmon can be many eV wide, and another zero could have counted. Its energy hasn't been tested against measurement."], "structure": {"cell": {"a": 9.462, "c": 3.059}, "sites": [["Sc", "4g", 0.1738, 0.6738, 0], ["Ru", "2c", 0, 0.5, 0.5], ["Ru", "8j", 0.0724, 0.2196, 0.5], ["B", "4g", 0.3792, 0.8792, 0], ["Sb", "2a", 0, 0, 0]], "relaxed_in": "r²SCAN", "starting_structure": "a calculated one from the Alexandria database"}, "values": {"unscreened_plasma_energy_of_free_electrons_eV": 3.6, "least_unscreened_plasma_energy_over_polarisations_eV": 2.45, "polarisation_of_plasmon_and_onset": "along c", "lowest_plasmon_eV": 21.82, "interband_onset_eV": null, "reflectance_percent": {"450 nm": 48, "550 nm": 43, "633 nm": 42, "650 nm": 42}, "permittivity_at_633_nm": {"ε1": 8.3, "ε2": 13}, "dip_in_reflectance": {"wavelength_nm": 630, "reflectance_percent": 42}, "interband_ε2": {"0.5 eV": 86, "0.75 eV": 33, "1 eV": 22, "1.25 eV": 17, "1.5 eV": 14, "2 eV": 13, "3 eV": 19, "5 eV": 12}, "colour_CIELAB": {"L*": 72, "a*": 0, "b*": -5, "C*": 5}, "sunlight_absorbed_by_an_opaque_piece_percent": 49, "daylight_through_a_10_nm_film_percent": 29, "width_of_hyperbolic_range_eV": 0.0, "absorption_of_a_small_sphere_in_water_um2_per_um3": {"400 to 700 nm": 9.8, "700 to 1350 nm": 7.2}, "mean_interband_ε2_from_800_to_2500_nm": 29}, "ground_state": {"method": "r²SCAN", "program": "dft", "energy_above_hull_meV_per_atom": 33, "magnetic_order": "none"}, "notes_on_the_results": {"notes": ["The free electrons' plasma energy is 3.60 eV (2.4 across c and 5.2 along c). The plasmon is given for light polarised along c, where the crystal conducts best. That polarisation's ε₁ first rises through zero at 1.25 eV, but with an ε₂ of 8.0 that is too damped to count as a plasmon. The lowest zero that is sharp, or has little loss, is the plasmon at 21.82 eV.", "Up to 8 eV, the mean ε₂ of the transitions between bands has a local peak of 20 at 2.9 eV. For light polarised along c, the ε₂ of the transitions between bands is already over 1 at 0.3 eV, the lowest energy that is looked at, so no onset is given. A clear window, in which it stays under 1 just above the plasmon, is looked for only where the plasmon lies under 5 eV.", "At 633 nm, depending on the polarisation, it reflects 42% across c and 40% along c, a contrast of 2 points.", "Between 0.5 and 5 eV, a small sphere of it in water absorbs with its most prominent peak at 1.28 eV, where its cross-section for each volume is 8.7 μm² per μm³ and ε is 1.5 + 7.5i for the polarisation that absorbs most. By 5 eV that cross-section has risen further, to 42. The sphere's plasmon needs ε₁ near −3.5 and a small ε₂.", "From 4.54 eV to 4.91 eV, ε₁ is negative for one polarisation and positive for another, and that is the widest of several such stretches. But to count as hyperbolic it has to be larger in size than ε₂ in both, and no such range is 0.05 eV wide. Within that stretch it comes nearest at 4.69 eV, where ε is −1.9 + 14i across c and 1.8 + 14i along c."]}, "run_times": {"this_property": ["r²SCAN single point with independent-particle optics (20 atoms, 224 k-points, 112-point k-mesh for the optics, 281 bands, k·p interpolation between the k-points): 3.5 min on 4 vCPUs (Intel Xeon)."]}}